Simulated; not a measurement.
{"formula": "EuCrGeO5", "space_group": "Pbam", "property": "Mössbauer parameters", "of": {"nucleus": "151Eu"}, "method": {"name": "r²SCAN", "program": "dft", "known_error": "In our tests its isomer shifts missed 26 measured ones by 1.3 mm/s on average, of a range of 14."}, "notes": ["The parameters are for atoms at rest. Velocities are for the γ ray of 21.54 keV. They are calculated without the U, on the structure and in the magnetic order that r²SCAN+U gave. The coupling is eQVzz, for the ground level's tabulated quadrupole moment Q of +903 mb (Stone, IAEA, INDC(NDS)-0833, 2021).", "The isomer shift is against EuF₃, from the density at the nucleus by a straight line that is fitted to the measured shifts of 26 sites. It spreads the shifts of Eu(II) about half as widely again as they are measured. For Eu(III) it has held only in oxides and a fluoride. Beside Cl and Br, r²SCAN left that ion partly divalent, and its shift 4 mm/s too low. We haven't compared this nucleus's calculated couplings with measured ones.", "Spin–orbit coupling is left out, which can move the gradients at and beside Eu. In our tests it moved some heavy elements' by next to nothing, and Bi's in Bi₂Se₃ by over half.", "The gradients are those of the magnetic state, whose order, uneven filling of the orbitals or slight distortion can give a site a gradient or an asymmetry that the structure's symmetry forbids.", "The remaining notes are on the crystal's structure and ground state.", "r²SCAN puts Eu's filled 4f levels too high, which narrows the gap of a compound of divalent Eu or closes it, and its volume can be 5% too small. It also binds trivalent Eu too weakly, by about 0.6 eV for each Eu atom beyond its usual error, in our test against measurement.", "Beside the open 4f shell of trivalent Ce, Eu or Yb, the gap in r²SCAN+U usually opens at the 4f levels, and was 4 to 8 times too narrow in our tests on five oxides.", "r²SCAN+U can choose the wrong magnetic order, or give one to a crystal that really has none."], "caution": "The crystal's structure or ground state is in some doubt; see the notes after the results.", "values": {"sites": {"Eu": {"isomer_shift_mm_per_s": -1.7, "quadrupole_coupling_mm_per_s": null}}}, "structure": {"cell": {"a": 7.465, "b": 8.489, "c": 5.753}, "sites": [["Eu", "4g", 0.1477, 0.3272, 0], ["Cr", "4e", 0, 0, 0.255], ["Ge", "4h", 0.1123, 0.6429, 0.5], ["O", "4f", 0, 0.5, 0.2914], ["O", "4g", 0.1591, 0.0552, 0], ["O", "4h", 0.1643, 0.0736, 0.5], ["O", "8i", 0.1031, 0.7843, 0.2594]], "relaxed_in": "r²SCAN+U (U = 1 eV on Cr)", "starting_structure": "a measured one from the Crystallography Open Database"}, "ground_state": {"method": "r²SCAN+U", "program": "dft", "energy_above_hull_meV_per_atom": 0, "magnetic_order": "antiferromagnetic"}, "notes_on_the_results": {"notes": ["At Eu the calculation gives a quadrupole coupling eQVzz of ±9.14 mm/s, from Vzz = ±7.27 and η = 0.99, with Vzz in 10²¹ V/m².", "No quadrupole coupling is given as a value, since the f shell isn't half full, and this calculation can't be relied on for which of its orbitals are filled.", "No hyperfine field is given, since in our tests at Eu and Gd its contact part was 3 to 8 times the whole measured field.", "The remaining notes are on the crystal's structure and ground state.", "Its Eu has a moment of about 6 μB, which marks it as trivalent, or nearly so. The real trivalent ion has no moment in its ground state, since its orbital moment, which is left out here, cancels its spin. r²SCAN+U also puts its one empty majority-spin 4f level at or just above the Fermi level, which closes any real gap or makes it far too narrow.", "The electrons with a U may settle in several states, and this is the lowest that a search found in this cell."]}, "run_times": {"this_property": ["r²SCAN single point, 2 runs (64 atoms, spin-polarised): 3.7 min (18 k-points) and 9.4 min (72 k-points) on 16 vCPUs (AMD EPYC).", "r²SCAN single point with electric field gradients (64 atoms, 72 k-points, spin-polarised): 7.0 min on 16 vCPUs (AMD EPYC).", "Together these used 5.4 vCPU-hours."]}}